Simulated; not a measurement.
{"formula": "PbSO3", "space_group": "P2_1/m", "property": "lattice thermal conductivity", "of": {"temperature_K": 300}, "method": {"name": "the phonons' Boltzmann equation with three-phonon, four-phonon and isotope scattering, and wave-like tunnelling between branches, on forces from r²SCAN", "program": "The DFT code, phono3py 4.13 and FourPhonon 1.3, with our own scripts for the force constants", "known_error": "In our tests near 300 K, some in PBEsol, crystals that were too anharmonic for this method or had imaginary modes came out at 0.3 to 4 times the measured value."}, "notes": ["Wavevectors q are in the reciprocal axes of the conventional cell.", "The vibrations are calculated without spin–orbit coupling, which can shift them with such heavy atoms.", "The remaining notes are on the crystal's structure and ground state.", "The gap in r²SCAN is typically 20 to 30% too narrow, by our tests.", "With spin–orbit coupling a gap in r²SCAN is usually too narrow, so it needn't be nearer the real one than the gap without."], "caution": "Some of these results are doubtful; see the notes after them.", "structure": {"cell": {"a": 4.514, "b": 5.345, "c": 6.351, "beta": 105.86}, "sites": [["Pb", "2e", 0.1439, 0.25, 0.2777], ["S", "2e", 0.412, 0.25, 0.8262], ["O", "2e", 0.7625, 0.25, 0.8665], ["O", "4f", 0.301, 0.0243, 0.6743]], "relaxed_in": "r²SCAN", "starting_structure": "a measured one from the Crystallography Open Database"}, "values": {"conductivity_W_per_m_K": null}, "ground_state": {"method": "r²SCAN", "program": "dft", "energy_above_hull_meV_per_atom": 100, "magnetic_order": "none"}, "notes_on_the_results": {"notes": ["The conductivity isn't settled, since the calculation gives its phonons a mean width of 11.4% of their frequencies, which is too wide for the method, whose limit is 8%. That width may be the method's error, since the crystal has stiff bonds, with phonons up to 991 cm⁻¹, and where such bonds swing, as in a molecular ion, this method can overstate four-phonon scattering. Without four-phonon scattering, whose calculated rates are unsure once they are so high, the mean width would be 6.4%. The fitted force constants give no imaginary phonon.", "The solution itself came to 0.81 W/(m K), as a mean over directions. That and the figures below may be far off, and count as no values. In our tests, crystals that were too anharmonic mostly came out at 0.4 to 0.9 times their measured conductivities, but CuI at 4 times. The force constants were fitted to the forces in 142 randomly displaced supercells, with Born charges found by perturbation theory with r²SCAN.", "By direction, the solution came to 0.78 W/(m K) along a, 0.88 along b and 0.66 along c, and its principal values are 0.55, 0.88 and 1.00. The lowest lies 29° from c.", "The heat capacity is 2.11 MJ/(m³ K). In displacements as large as classical thermal motion's, the cubic forces are 14% of the harmonic ones. The strongest bonds set that figure, which says little of a loosely held atom. Over all the modes, most of which carry little heat, the phonons' widths are on average 11.4% of their frequencies, and would be 6.4% without four-phonon scattering. Four-phonon collisions make 37% of the scattering of those that carry the heat.", "Half of the heat is carried by phonons below 53 cm⁻¹, and nine tenths below 470, in a spectrum that reaches 991 and whose widest gap runs from 637 to 850. Half is carried by free paths of over 2.0 nm, in modes that hold 3.4% of the heat capacity. Half is carried by phonons that are faster than 1.5 km/s, and half by those that live longer than 1.9 ps. These medians follow whichever modes still carry the heat, so more scattering can raise them.", "By frequency, in steps of 50 cm⁻¹ from zero, the shares of the heat are 49, 19, 10, 5, 3, 0, 0, 0, 0 and 12%, with 3% above 500. By branch, counted from the lowest at each wavevector, the first 6 carry 12, 19, 18, 4, 8 and 5%, and the other 24 together 34%.", "These are the 8 modes with the largest shares of the heat on this mesh of 891 wavevectors, each with its number of equivalent wavevectors, its frequency, speed and lifetime, and their joint share: branch 3 at q = (0, 0, 1/9), ×2, 24 cm⁻¹, 4.0 km/s, 15 ps, 4.6%; branch 3 at q = (1/11, 0, 0), ×2, 29 cm⁻¹, 4.1 km/s, 7.8 ps, 3.1%; branch 3 at q = (0, 1/9, 1/9), ×4, 34 cm⁻¹, 3.5 km/s, 4.4 ps, 2.1%; branch 3 at q = (1/11, 0, −1/9), ×2, 26 cm⁻¹, 3.2 km/s, 9.0 ps, 2.0%; branch 3 at q = (0, 1/9, 0), ×2, 29 cm⁻¹, 3.8 km/s, 5.6 ps, 2.0%; branch 2 at q = (1/11, 0, 0), ×2, 14 cm⁻¹, 2.1 km/s, 18 ps, 1.8%; branch 2 at q = (0, 0, 1/9), ×2, 12 cm⁻¹, 1.9 km/s, 24 ps, 1.7%; branch 2 at q = (1/11, 1/9, 0), ×4, 22 cm⁻¹, 1.9 km/s, 10 ps, 1.6%. The modes nearest Γ also stand for the longer waves that the mesh misses, so their shares, and those of the lowest frequencies, depend on the mesh. The four-phonon rates are sampled at random, so the lifetime and share of a mode that is scattered mostly that way can be far off.", "It would be 45% higher without four-phonon scattering, 1% higher with one isotope of each element, and the same by relaxation times, which treat every collision as resisting the flow. Tunnelling between modes gives 36% of it, or 0.29 W/(m K), which is left out of the shares of the heat above. Our own correction for the longest sound waves, which phono3py's mesh samples poorly, gives 7% of the conductivity. In grains of 100 nm, whose walls scatter every phonon, it is 0.76 W/(m K), or 94% as much. That includes 0.29 W/(m K) of tunnelling, which was calculated again with the walls' scattering added to the modes' widths. Of the heat in those grains, tunnelling aside, half is carried below 64 cm⁻¹ and nine tenths below 472, and the lowest three branches carry 45%. With tunnelling, the conductivity within such a grain is 0.74 W/(m K) along a, 0.84 along b and 0.60 along c. Tunnelling isn't calculated again for the mean values without four-phonon scattering and with one isotope of each element, but is held at 0.29 W/(m K).", "By the fitted force constants, the lowest optical mode at Γ is 50 cm⁻¹, moving the atoms mostly along a, with 100% of its kinetic energy on Pb; and the lowest mode of the waves that double the cell, at q = (0, 1/2, 1/2), is 38 cm⁻¹, with 98% of its kinetic energy on Pb. Under 40 cm⁻¹ the fit can be off by tens of cm⁻¹, and can hide a weak instability. A mode can be low because its atoms are heavy, so these shares needn't show which atom is held most loosely.", "At 300 K its phonons are strongly damped. Heat then also shifts their frequencies, which is left out, and can change the value by a third or more. The widths and the four-phonon share may be too high, and the conductivity too low, since the crystal has stiff bonds, with phonons up to 991 cm⁻¹, and where such bonds swing, as in a molecular ion, this method can overstate four-phonon scattering.", "A separate calculation of its harmonic spectrum, by frozen waves, found no imaginary mode at its own wavevectors."]}, "run_times": {"this_property": ["Drawing of randomly displaced supercells: 1 s on 4 vCPUs (AMD EPYC).", "r²SCAN single point, 120 runs: from 9 s (30 atoms, 2×2×2 k-mesh) to 42 s (50 atoms, 6 k-points) on 4 vCPUs, summing to 33 min.", "r²SCAN single point, 26 runs: from 7 s to 13 s (both of those: 50 atoms, 2×2×2 k-mesh) on 16 vCPUs, summing to 4.0 min.", "r²SCAN DFPT permittivity and Born charges with their ground state (10 atoms, 60 k-points, further k-points of its own for the field's response): 9 s on 16 vCPUs (AMD EPYC).", "phono3py and FourPhonon, phonon Boltzmann transport with three-phonon scattering and randomly sampled four-phonon processes, after a fit of force constants to given forces (10 atoms, 891 three-phonon q-points): 5.7 min on 16 vCPUs (AMD EPYC).", "Together these used 4.8 vCPU-hours."]}}